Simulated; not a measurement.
{"formula": "Ti3WRh2", "space_group": "P4/mmm", "property": "plasma frequency and Fermi velocity", "method": {"name": "r²SCAN", "program": "The DFT code and BoltzTraP2 26.3.1", "known_error": "In our tests on 28 metals, its plasma frequencies missed the measured ones by 13% in the median and were mostly too high, most of all in the magnets Fe and FeSn, at 1.7 and 2.6 times the measured."}, "notes": ["BoltzTraP2 interpolated the bands from 216 irreducible k-points. The sums over the Fermi surface are at 300 K, without spin–orbit coupling. The plasma frequency is Drude's, unscreened. All electrons are taken to have one mean free path λ, which isn't calculated. Correlations that make electrons heavier are left out."], "structure": {"cell": {"a": 3.12, "c": 9.312}, "sites": [["Ti", "1a", 0, 0, 0], ["Ti", "2g", 0, 0, 0.335], ["W", "1d", 0.5, 0.5, 0.5], ["Rh", "2h", 0.5, 0.5, 0.1588]], "relaxed_in": "r²SCAN", "starting_structure": "a calculated one from the Alexandria database"}, "values": {"plasma_frequency_eV": 4.07, "rms_fermi_velocity_1e5_m_per_s": 4.11, "resistivity_times_mean_free_path_1e-16_ohm_m2": 12.7, "lowest_plasma_frequency_eV": 3.09, "highest_plasma_frequency_eV": 4.48, "resistivity_times_mean_free_path_along_best_axis_1e-16_ohm_m2": 10.4, "resistivity_times_mean_free_path_along_worst_axis_1e-16_ohm_m2": 22.6}, "ground_state": {"method": "r²SCAN", "program": "dft", "energy_above_hull_meV_per_atom": 27, "magnetic_order": "none"}, "notes_on_the_results": {"notes": ["The plasma frequency is 4.48 eV in the ab plane and 3.09 along c, with a root mean square of 4.07. On their own k-mesh, these sums have 0.57 states per eV and atom at the Fermi level.", "The resistivity times λ is 10.4 × 10⁻¹⁶ Ω m² in the ab plane and 22.6 along c, with a harmonic mean of 12.7."]}, "run_times": {"this_property": ["r²SCAN single point with band energies, 3 runs (6 atoms, 486 k-points): from 12 s (bands at 90 k-points) to 27 s (bands at 320 k-points) on 4 vCPUs (AMD EPYC), summing to 56 s.", "BoltzTraP2, band interpolation and Boltzmann transport, 2 runs (6 atoms, 7 bands): 3 s (90 irreducible k-points) and 4 s (216 irreducible k-points) on 4 vCPUs (AMD EPYC).", "Together these used 4.2 vCPU-minutes."]}}